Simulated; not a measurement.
{"formula": "La2ZnTi3O10", "space_group": "I-4m2", "property": "piezoelectric response", "method": {"name": "r²SCAN, from the Berry phases and stresses of strained cells, the Born charges and the vibrations at Γ, at 0 K", "program": "dft", "known_error": "In our tests of r²SCAN on three crystals like wurtzite, d₃₃ was 2 to 20% from the measured one, and a soft crystal's coefficients, or those whose electrons' and atoms' parts largely cancel, can be much further off."}, "notes": ["The coefficients are the independent ones of one domain, in Voigt's notation, with x along a and y in the plane of a and b. e is for a held strain, and d for a free crystal. Both change sign in the inverted crystal.", "The remaining notes are on the crystal's structure and ground state.", "The gap in r²SCAN is typically 20 to 30% too narrow, by our tests."], "caution": "Some of these results are doubtful; see the notes after them.", "structure": {"cell": {"a": 3.822, "c": 26.933}, "sites": [["La", "4e", 0, 0, 0.4196], ["Zn", "2c", 0, 0.5, 0.25], ["Ti", "2a", 0, 0, 0], ["Ti", "4e", 0, 0, 0.1574], ["O", "4e", 0, 0, 0.0719], ["O", "4e", 0, 0, 0.2236], ["O", "4f", 0, 0.5, 0.0008], ["O", "4f", 0, 0.5, 0.1435], ["O", "4f", 0, 0.5, 0.6401]], "relaxed_in": "r²SCAN", "starting_structure": "a calculated one from the Materials Project"}, "values": {"largest_longitudinal_e_C_per_m2": 0.01, "largest_longitudinal_d_pC_per_N": 0.0, "largest_shear_d_pC_per_N": 0.4, "size_of_hydrostatic_d_pC_per_N": 0.0, "largest_longitudinal_g_mV_m_per_N": 0.0, "largest_thickness_coupling_k2_percent": 0.0, "largest_shear_thickness_coupling_k2_percent": 0.0, "largest_clamped_film_e31f_C_per_m2": 0.04, "largest_harvesting_figure_GPa": 0.01, "e_C_per_m2": {"e15": 0.01, "e31": -0.04}, "d_pC_per_N": {"d15": 0.2, "d31": -0.2}, "elastic_constants_GPa": {"C11": 338, "C12": 97.4, "C13": 115, "C33": 147, "C44": 65.8, "C66": 100}}, "ground_state": {"method": "r²SCAN", "program": "dft", "energy_above_hull_meV_per_atom": 45, "magnetic_order": "none"}, "notes_on_the_results": {"notes": ["The longitudinal e is largest in size along (x, y, z) = (0.82, 0.00, 0.58), at −0.01 C/m². Of that, −0.08 comes from the electrons with the atoms held, and +0.07 from the atoms' shifts, to which the vibration at 95 cm⁻¹ (48% Zn, 33% O and 12% La, by kinetic energy) gives +0.56.", "A plate's most nearly longitudinal thickness vibration has a coupling k² of under 0.1%, however the plate is cut. A shear thickness vibration's k² is under 0.1% in any cut.", "In a film that its substrate holds in the plane, the transverse coefficient e₃₁,f, which is the charge on its faces for a stretch in the plane, is up to 0.04 C/m² in size, with the film's normal along c. The harvesting figure e₃₁,f²/ε is under 0.1 GPa.", "In size, the largest longitudinal d is 0.0 pC/N, along (x, y, z) = (0.82, 0.00, 0.58). The largest voltage coefficient g of a plate with electrodes on its faces, which is d over the free crystal's permittivity, both along its normal, is 0.0 mV m/N, along (x, y, z) = (0.69, 0.00, 0.72). The largest shear coefficient of any cut is 0.4 pC/N in size, with the field along c, and the shear in the plane normal to the field. The crystal isn't polar, so an equal pressure on all sides gives no polarisation.", "No total e here reaches 0.1 C/m², and two programs' values can differ by 0.02 C/m², so e and the figures that follow from it are rough."]}, "run_times": {"this_property": ["r²SCAN DFPT Γ-point phonons, permittivity and Born charges with their ground state (16 atoms, 81 k-points, further k-points of its own for the field's response): 29 s on 16 vCPUs (AMD EPYC).", "r²SCAN DFPT Γ-point phonons with their ground state (16 atoms, 288 k-points): 2.4 min on 16 vCPUs (Intel Xeon).", "r²SCAN single point with Berry-phase polarisation (16 atoms, 7×7×7 k-mesh): 32 s on 4 vCPUs (Intel Xeon).", "r²SCAN single point with Berry-phase polarisation, 4 runs (16 atoms, 7×7×7 k-mesh): 8 to 24 s each on 16 vCPUs, summing to 57 s.", "Together these used 63 vCPU-minutes."]}}